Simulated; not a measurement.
{"formula": "CdZnSi2P4", "space_group": "I-4", "property": "point defect", "of": {"defect": "C on P's site"}, "method": {"name": "r²SCAN supercell at one k-point, searched from several starting structures in PBEsol, corrected for its size, and set against HSE06's band edges", "program": "VASP 6.6.1, with our DFT code for the band edges and the permittivity, and pydefect 0.10.1 for the correction", "known_error": "Twenty-four acceptors' levels were 0.26 eV from measured ones on average, and mostly too deep; formation energies were 0.5 eV off for Schottky and Frenkel pairs, nearly all in halides, and a like calculation of neutral oxygen vacancies was 0.8 eV off."}, "notes": ["Charges from +1 to −1 were calculated, in a supercell of 48 atoms whose images lie 10.2 Å apart. There, at one mean-value k-point, away from Γ, VASP relaxed seven defect structures with PBEsol, and then, with r²SCAN, the best at each charge that the defect held. A relaxation stops, often at its first step in the second functional, once it is predicted to gain under 4 meV more in the first or 8 meV in the second, and that gain is counted. One that runs out of steps may have up to 50 meV left. The size correction (after Kumagai and Oba) uses a static permittivity of 11.6 to 11.8 by axis.", "The remaining notes are on the crystal's structure and ground state.", "The gap in r²SCAN is typically 20 to 30% too narrow, by our tests."], "caution": "Some of these results are doubtful; see the notes after them.", "structure": {"cell": {"a": 5.527, "c": 10.512}, "sites": [["Cd", "2a", 0, 0, 0], ["Zn", "2c", 0, 0.5, 0.25], ["Si", "2b", 0, 0, 0.5], ["Si", "2d", 0, 0.5, 0.75], ["P", "8g", 0.2183, 0.2385, 0.6304]], "relaxed_in": "r²SCAN", "starting_structure": "a calculated one from the Open Quantum Materials Database"}, "values": {"host_band_gap_eV": 2.13, "stable_charges": [1, -1], "further_charges_may_be_stable": true, "transition_levels": [{"charges": "+1/-1", "above_valence_band_eV": 0.08, "below_conduction_band_eV": 2.05}], "formation_energy_with_fermi_level_at_valence_band_top_eV": {"+1": 2.75, "-1": 2.92}, "formation_energy_with_fermi_level_in_mid_gap_eV": 1.85, "growth_for_these_energies": {"favours_the_defect": "most", "chemical_potentials_from_elements_at_0_K_eV": {"C": -0.05, "P": -0.27}, "in_equilibrium_with": ["the phases into which the crystal would decompose, in its place", "solid ZnSiP₂ from the Materials Project", "solid SiC from the Materials Project", "solid CdP₂ from the Materials Project", "solid Cd₃P₂ from the Materials Project"]}}, "ground_state": {"method": "r²SCAN", "program": "our DFT code", "energy_above_hull_meV_per_atom": 14, "magnetic_order": "none"}, "notes_on_the_results": {"notes": ["Aligned by the mean electrostatic potential, HSE06's valence-band top lies 0.31 eV below r²SCAN's, and its conduction-band bottom 0.10 eV above r²SCAN's, whose gap is 1.72 eV with the supercell's settings. Unless it is said below, a deep level stays put while those edges move, so its depth changes by that edge's shift.", "The level (+1/−1) takes more than one electron at once, but there the charge 0 lies 0.04 eV higher by a hydrogen-like estimate, so near that a negative U isn't shown.", "At a charge of −1, it has 2 Si at 1.86 Å, 1 Zn at 2.10 Å and 1 Cd at 2.29 Å, where P had 2 Si at 2.26 Å, 1 Zn at 2.40 Å and 1 Cd at 2.53 Å. At a charge of +1, it has 2 Si at 1.91 to 1.96 Å, 1 P at 1.94 Å and 1 Zn at 2.17 Å, where P had 2 Si at 2.26 Å, 1 Zn at 2.40 Å and 1 Cd at 2.53 Å (of which 1 Cd is now 3.72 Å away), and lies 0.9 Å off the site, and one P atom has moved 0.9 Å towards the defect's site.", "These energies put the crystal 14 meV per atom above its competing phases of other formulas, which is within the functional's error, so it is taken as level with them, which narrows the chemical potentials' range or fixes them.", "The level (+1/−1) lies inside r²SCAN's own valence band, and would leave the gap if it moved with that edge to HSE06's. The level (+1/−1) lies so near the valence-band top that the charge +1 may not be stable. Only the nearest neighbours are listed, so longer bonds may be left out."]}, "run_times": {"this_property": ["Our DFT code, r²SCAN single point (8 atoms, 4×4×4 k-mesh): 6 s on 4 vCPUs (AMD EPYC).", "Our DFT code, HSE06 single point with band energies (8 atoms, 4×4×4 k-mesh, bands at 1 k-point): 25 s on 16 vCPUs (AMD EPYC).", "Our DFT code, r²SCAN single point with band energies (8 atoms, 128 k-points, bands at 4 k-points): 14 s on 4 vCPUs (Intel Xeon).", "Our DFT code, r²SCAN DFPT Γ-point phonons, permittivity and Born charges with their ground state (8 atoms, 5×5×5 k-mesh, further k-points of its own for the field's response): 24 s on 16 vCPUs (AMD EPYC).", "pydefect, finite-size charge corrections, 7 runs: 2 to 3 s each on 4 vCPUs, summing to 19 s.", "Its runs, timed or not, include those on the perfect crystal, and any on an element, but not those behind its hull of competing phases."]}}